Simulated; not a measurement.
{"formula": "CsTlRuO4", "space_group": "I-4", "property": "refractive index and optical absorption", "method": {"name": "r²SCAN+rVV10 by independent particles, moved to HSE06's gap, without excitons, local fields, phonons or spin–orbit coupling", "program": "dft", "known_error": "We have no test on magnets, and in our tests on 54 other crystals with direct gaps over 1.2 eV, it missed the refractive index measured below the gap by 3% on average."}, "notes": ["In a magnet one shift for all transitions is crude, and those within an ion's own shell, which colour many such crystals, are missing. With Tl, spin–orbit coupling could lower the edge by anything from almost nothing to about 1.2 eV, and no value from this spectrum is corrected for that. If p, d or f levels of Tl form a band edge, spin–orbit coupling mixes them, which can brighten a weak or forbidden transition, though not one that parity forbids.", "Spin–orbit coupling, which is left out, may change the gap and this spectrum.", "The onsets share the error of HSE06's gap. In our one test on a magnet of a 4d or 5d metal HSE06's gap was about 2 eV wider than the measured one, and in 44 magnetic insulators of 3d metals it missed by 0.7 eV on average.", "The remaining notes are on the crystal's structure and ground state.", "Without a U, the gap in r²SCAN+rVV10 of a compound with moments on an open d shell can be several times too narrow.", "With spin–orbit coupling a gap in r²SCAN+rVV10 is usually too narrow, so it needn't be nearer the real one than the gap without.", "The magnetic orders were compared without spin–orbit coupling, which is strong on Ru, and can change which is lowest.", "r²SCAN+rVV10 can choose the wrong magnetic order, or give one to a crystal that really has none."], "structure": {"cell": {"a": 6.739, "c": 8.527}, "sites": [["Cs", "2a", 0, 0, 0], ["Tl", "2b", 0, 0, 0.5], ["Ru", "2c", 0, 0.5, 0.25], ["O", "8g", 0.1299, 0.3241, 0.3655]], "relaxed_in": "r²SCAN+rVV10", "starting_structure": "a calculated one from the Alexandria database"}, "values": {"refractive_index_at_long_wavelengths": 1.9, "electronic_permittivity": 3.6, "refractive_index_at_589_nm": 2.1, "refractive_index_at_589_nm_by_polarisation": {"across c": 2.1, "along c": 2.09}, "birefringence_at_long_wavelengths": 0.034, "birefringence_at_589_nm": 0.015, "abbe_number": null, "onset_of_direct_absorption_at_1_per_μm_eV": 2.3, "onset_above_band_gap_eV": 0.08, "onset_of_direct_absorption_at_10_per_μm_eV": 2.44, "direct_absorption_at_589_nm_per_μm": 0, "efficiency_of_an_ideal_solar_cell_0.5_μm_thick_by_direct_absorption_percent": 13.3}, "ground_state": {"method": "r²SCAN+rVV10", "program": "dft", "energy_above_hull_meV_per_atom": 177, "magnetic_order": "antiferromagnetic"}, "notes_on_the_results": {"notes": ["Every transition is moved up by 1.11 eV, which makes the least direct gap 2.30 eV, as in HSE06. The band gap in HSE06 is 2.22 eV, and without phonons nothing is absorbed between the two.", "The transition across r²SCAN+rVV10's least direct gap is weak: its Kane energy 2|p|²/m is 0.08 eV, as a mean over polarisations (0.12 across c and 0.00 along c). No transition at that point up to 3.0 eV higher has a mean Kane energy of 1 eV.", "Up to 9 eV, the mean ε₂, smoothed by 0.1 eV, has 6 peaks, of which the lowest in energy and the most prominent are 1.6 at 2.5 eV, 3.1 at 4.2 eV, 3.5 at 4.9 eV and 3.7 at 6.7 eV.", "The mean index doesn't rise from 656 nm to 486, where it is 2.02 and 1.57, so it has no Abbe number.", "Sunlight (AM1.5G) offers 10.3 mA/cm² above the band gap of 2.22 eV, of which a film 500 nm thick on a mirror, with no reflection at its front, absorbs 7.6 by direct transitions. With only the radiative loss of a perfect absorber with that gap, a film's efficiency would be 13.3%."]}, "run_times": {"this_property": ["HSE06 single point with band energies (14 atoms, 3×3×3 k-mesh, bands at 5 k-points, spin-polarised): 59 s on 16 vCPUs (Intel Xeon).", "r²SCAN+rVV10 single point with independent-particle optics (14 atoms, 96 k-points, 48-point k-mesh for the optics, 142 bands, k·p interpolation between the k-points, spin-polarised): 45 s on 16 vCPUs (Intel Xeon).", "r²SCAN+rVV10 single point with independent-particle optics (14 atoms, 96 k-points, 1 k-point for the optics, 32 empty bands, spin-polarised): 24 s on 16 vCPUs (Intel Xeon).", "Together these used 34 vCPU-minutes."]}}